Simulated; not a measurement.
{"formula": "ScMgZn10", "space_group": "Pmmm", "property": "orbital make-up of the electronic states", "method": {"name": "r²SCAN, with Löwdin's projections of the states", "program": "our DFT code", "known_error": "In our tests on 61 crystals, our DFT code and VASP agreed within 0.05 eV on a centre and 1 point on a share nine times in ten, but another choice of orbitals often changes a share by 10 to 60% of itself, and typically moves a centre by 0.1 eV, or by 0.3 for an early metal's d and 0.7 for a metal's p."}, "notes": ["Our DFT code projects the states on free atoms' orbitals, made orthogonal by Löwdin's method, and our own script averages over energy, so counts and shares are approximate.", "A shell's centre is the mean energy of the middle 80% of its filled states, over all its element's atoms, and its marks are the means around their 10% and 90% points. Its count includes its share of the bonds, so a formally empty shell has one too.", "In our tests against measurement (in arXiv:1505.05245 and arXiv:2007.11150), r²SCAN put the d states of Zn and Cd 1.6 to 3.2 eV too high.", "Energies are from the Fermi level, and states are counted down to −17 eV. A shell may have gaps between its marks, so its centre is a mean and needn't be a level. Weight in a distant band can pull a mark far out, and the centre too.", "Densities of states are of both spins, and are converged to about 5%, except beside narrow peaks and in dips. Those at the Fermi level are averaged over about 0.1 eV, so beside a steep edge they take in its tail.", "The d shell of Sc is wide enough to take in part of the neighbours' states, so its weight in the filled states and at the Fermi level can be too high."], "caution": "Some of these results are doubtful; see the notes after them.", "structure": {"cell": {"a": 4.173, "b": 5.079, "c": 8.906}, "sites": [["Sc", "1a", 0, 0, 0], ["Mg", "1g", 0, 0.5, 0.5], ["Zn", "1d", 0.5, 0, 0.5], ["Zn", "1f", 0.5, 0.5, 0], ["Zn", "2q", 0, 0, 0.3373], ["Zn", "2r", 0, 0.5, 0.1736], ["Zn", "4v", 0.5, 0.2433, 0.2409]], "relaxed_in": "r²SCAN", "starting_structure": "a calculated one from the Alexandria database"}, "values": {"filled_shells": {"Sc 3d": {"electrons_per_atom": 2.3, "centre_eV": -1.56, "lower_mark_eV": -5.8, "upper_mark_eV": -0.2}, "Zn 3d": {"electrons_per_atom": 10.0, "centre_eV": -7.97, "lower_mark_eV": -8.7, "upper_mark_eV": -7.4}}, "states_at_the_fermi_level_per_eV_per_atom": 0.28, "mean_states_per_eV_per_atom_in_ranges_from_the_fermi_level": {"−1.5 to 0 eV": 0.3, "−0.3 to 0 eV": 0.27, "0 to 0.3 eV": 0.29, "0 to 1.5 eV": 0.3}, "shares_at_the_fermi_level_percent": {"Sc 3d": 34, "Zn 3d": 2, "the rest": 64}, "states_at_the_fermi_level_per_eV_per_atom_of_its_element": {"Sc 3d": 1.15, "Zn 3d": 0.007}}, "ground_state": {"method": "r²SCAN", "program": "our DFT code", "energy_above_hull_meV_per_atom": 49, "magnetic_order": "none"}, "notes_on_the_results": {"notes": ["Within 1.5 eV of the Fermi level the density of states, per eV and atom and averaged over about 0.1 eV, is highest (0.47) at the upper end of that range. Within 1.5 eV of the Fermi level it is lowest (0.24) at +0.40 eV.", "The rest of the states lies in shells that aren't named, such as most elements' outer s, or in no orbital, as between the atoms. At the Fermi level it is so large that the named shells are a poor description. Most metals' empty p shells aren't projected on, so their neighbours' counts and shares take in part of that weight."]}, "run_times": {"this_property": ["Our DFT code, r²SCAN single point with density of states (12 atoms, 252 k-points, 1,664-point k-mesh for the density of states): 27 s on 16 vCPUs (AMD EPYC)."]}}